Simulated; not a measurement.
{"material": "amorphous Sc₀.₈Ca₀.₂O₁.₄ on In₂AsP", "family": "amorphous insulators on silicon, germanium and other cubic channels", "design": {"channel": "In2AsP", "host": "Sc", "guest": "Ca", "share": 0.2, "nitrogen": 0}, "what": "one periodic stack of amorphous Sc₀.₈Ca₀.₂O₁.₄ and In₂AsP(001), with two interfaces", "formula": "Ca13In48Sc52As20O103P20", "method": "A stack is periodic, with two abrupt interfaces on In₂AsP(001), and has no native oxide, interlayer, hydrogen or fixed charge. Both of the channel's faces end in In. The insulator has just enough extra anions to take the electrons of the faces' cut bonds. The channel is an unstrained, ordered cell of eight atoms, and not a random alloy. The insulator was melted and quenched between the faces by the learned potential PET-MAD, with every mass set to 25 u, under restraints that keep the channel whole, its back bonds free of anions, the anions apart and the film unpolarised. Then r²SCAN relaxed it for up to about eight steps at one k-point, with the channel's inner planes held, and lined up the two sides by the potentials at their atoms. The insulator's edges are medians over 6 cells of the glass alone, which PET-MAD quenched and r²SCAN relaxed. They are from PBE0 with 1/ε∞ of exact exchange, in one snapshot of PET-MAD's zero-point and 300 K vibrations. The channel's edges are HSE06's at r²SCAN's lattice, with the valence edge raised as spin–orbit coupling raises r²SCAN's. The code is our DFT code, but for the channel's lattice and spin–orbit shift and the glass's ε∞, which are VASP's.", "check_against_measurements": {"summary": "This method failed its check, against internal photoemission from one group on 12 channels and photoemission from seven groups on silicon. Between channels, a change in the insulator's conduction edge over the channel's valence edge was 0.68 eV off (root mean square), where 0.5 was allowed and predicting no change gives 0.70. A change of insulator was 0.69 eV off for electrons, against 0.64, and 0.87 for holes, against 0.92. Without silica, both were about twice as far off as predicting no change. Against internal photoemission, the conduction edges of insulators other than silica lay 0.5 eV too low on silicon, on average, and 0.5 eV too high on germanium. Barriers for holes were 0.7 eV too high on average, and Al₂O₃'s and HfO₂'s on silicon 0.9 to 2.3 eV too high. Nine of the alloy channels weren't compared, SiGe among them. The channel's gap, which the barrier for electrons subtracts, is unchecked, as are the density, the permittivity and the bonds.", "properties": {}}, "caveats": ["The potential feels no long-range field, and it sets where the ions near the interface end up, and so the interface's dipole. Melting eight pairs again in r²SCAN moved their mean barriers by up to 0.7 eV, and the standard errors leave that out.", "A stack has a gap if r²SCAN gives it over 0.3 eV at its one k-point. The others are averaged in, and the mean is unsound if they are the majority.", "By our own rule, a cell is partly crystallised if its cations' strongest Bragg peak is over half a perfect crystal's. Glassy ones have 0.15 to 0.4 of it, and some lie between.", "The hybrid's gaps of these glasses can miss those of real films by about 2 eV either way. Silica's is 9.9 eV against a measured 8.9 (Afanas'ev and Stesmans, 2000)."], "this_stack": {"electron_barrier_ev": 3.249, "hole_barrier_ev": 1.878, "r2scan_gap_at_one_k_point_ev": 1.191}, "mean_of_all_stacks": {"electron_barrier_ev": 2.957, "hole_barrier_ev": 2.17, "percent_with_a_gap": 100.0}, "partly_crystallised": false, "strongest_bragg_peak_of_the_cations": 0.262, "mean_atom_of_the_channel_faces": {"bonds_to_insulator_anions": 2.25, "bonds_to_insulator_cations": 0.312, "bonds_along_the_face": 0.0, "share_with_under_four_bonds": 0.0}, "largest_force_left_ev_angstrom": 0.148, "quench_ps": 13.8, "structure_from_learned_potential": {"lattice_angstrom": [[12.012, 0.0, 0.0], [0.0, 12.012, 0.0], [0.0, 0.0, 34.651]], "sites_fractional": [["In", 0.0027, 0.001, 0.4334], ["In", 0.2229, 0.2434, 0.4262], ["In", 0.0308, 0.5436, 0.4513], ["In", 0.2786, 0.769, 0.4417], ["In", 0.5043, 0.993, 0.4471], ["In", 0.7248, 0.2279, 0.4398], ["In", 0.5139, 0.4955, 0.4266], ["In", 0.7273, 0.7224, 0.4224], ["P", 0.1105, 0.3918, 0.3946], ["As", 0.3786, 0.1188, 0.3931], ["P", 0.1363, 0.8759, 0.3934], ["As", 0.3682, 0.6223, 0.3918], ["P", 0.6345, 0.3632, 0.3889], ["As", 0.864, 0.1188, 0.3925], ["P", 0.616, 0.8811, 0.392], ["As", 0.8895, 0.6133, 0.3927], ["In", 0.9987, 0.251, 0.3496], ["In", 0.2473, 0.002, 0.347], ["In", 0.0092, 0.7523, 0.3487], ["In", 0.2406, 0.4983, 0.3475], ["In", 0.5014, 0.2458, 0.347], ["In", 0.7419, 0.9969, 0.3468], ["In", 0.4988, 0.7482, 0.3479], ["In", 0.7501, 0.4973, 0.3469], ["P", 0.125, 0.125, 0.3033], ["As", 0.375, 0.375, 0.3033], ["P", 0.125, 0.625, 0.3033], ["As", 0.375, 0.875, 0.3033], ["P", 0.625, 0.125, 0.3033], ["As", 0.875, 0.375, 0.3033], ["P", 0.625, 0.625, 0.3033], ["As", 0.875, 0.875, 0.3033], ["In", 0.004, 0.0, 0.26], ["In", 0.246, 0.25, 0.26], ["In", 0.004, 0.5, 0.26], ["In", 0.246, 0.75, 0.26], ["In", 0.504, 0.0, 0.26], ["In", 0.746, 0.25, 0.26], ["In", 0.504, 0.5, 0.26], ["In", 0.746, 0.75, 0.26], ["P", 0.125, 0.375, 0.2166], ["As", 0.375, 0.125, 0.2166], ["P", 0.125, 0.875, 0.2166], ["As", 0.375, 0.625, 0.2166], ["P", 0.625, 0.375, 0.2166], ["As", 0.875, 0.125, 0.2166], ["P", 0.625, 0.875, 0.2166], ["As", 0.875, 0.625, 0.2166], ["In", 0.004, 0.25, 0.1733], ["In", 0.246, 0.0, 0.1733], ["In", 0.004, 0.75, 0.1733], ["In", 0.246, 0.5, 0.1733], ["In", 0.504, 0.25, 0.1733], ["In", 0.746, 0.0, 0.1733], ["In", 0.504, 0.75, 0.1733], ["In", 0.746, 0.5, 0.1733], ["P", 0.125, 0.125, 0.13], ["As", 0.375, 0.375, 0.13], ["P", 0.125, 0.625, 0.13], ["As", 0.375, 0.875, 0.13], ["P", 0.625, 0.125, 0.13], ["As", 0.875, 0.375, 0.13], ["P", 0.625, 0.625, 0.13], ["As", 0.875, 0.875, 0.13], ["In", 0.0067, 0.0029, 0.0841], ["In", 0.2412, 0.2533, 0.0881], ["In", 0.0118, 0.4944, 0.0894], ["In", 0.2433, 0.7527, 0.0873], ["In", 0.5134, 0.9945, 0.0876], ["In", 0.7497, 0.2465, 0.0833], ["In", 0.5169, 0.4891, 0.0871], ["In", 0.7461, 0.752, 0.089], ["P", 0.1316, 0.3845, 0.0427], ["As", 0.3748, 0.1245, 0.0513], ["P", 0.1263, 0.8706, 0.0401], ["As", 0.3893, 0.6269, 0.0479], ["P", 0.6321, 0.3742, 0.0362], ["As", 0.8966, 0.1432, 0.0338], ["P", 0.6543, 0.8911, 0.0442], ["As", 0.8757, 0.6174, 0.0508], ["In", 0.0086, 0.2969, 0.9893], ["In", 0.2797, 0.9804, 0.0057], ["In", 0.9886, 0.7392, 0.0049], ["In", 0.2782, 0.497, 0.005], ["In", 0.4812, 0.2504, 0.0033], ["In", 0.8065, 0.9896, 0.9918], ["In", 0.5236, 0.7508, 0.0104], ["In", 0.7757, 0.4985, 0.9984], ["Sc", 0.2138, 0.6716, 0.5957], ["O", 0.5962, 0.7705, 0.9572], ["Sc", 0.0269, 0.8511, 0.7777], ["O", 0.0469, 0.0255, 0.9326], ["Sc", 0.2139, 0.0161, 0.7121], ["O", 0.6216, 0.9832, 0.7322], ["O", 0.4795, 0.7673, 0.5494], ["O", 0.3107, 0.925, 0.8055], ["Sc", 0.4443, 0.2402, 0.4884], ["O", 0.2194, 0.8754, 0.4949], ["O", 0.1477, 0.1302, 0.7471], ["O", 0.9204, 0.9276, 0.7373], ["O", 0.5358, 0.0966, 0.7904], ["O", 0.8101, 0.8069, 0.5522], ["O", 0.6329, 0.6321, 0.532], ["O", 0.8153, 0.6417, 0.6593], ["O", 0.507, 0.9207, 0.8418], ["O", 0.6482, 0.1708, 0.597], ["O", 0.1625, 0.7654, 0.8069], ["O", 0.0653, 0.2941, 0.6573], ["Sc", 0.4122, 0.1035, 0.9166], ["Sc", 0.5148, 0.6757, 0.7333], ["Sc", 0.4693, 0.9285, 0.705], ["O", 0.9592, 0.6532, 0.4969], ["Sc", 0.1797, 0.6452, 0.9087], ["O", 0.3707, 0.0468, 0.7284], ["O", 0.1262, 0.034, 0.6626], ["Ca", 0.0992, 0.2515, 0.5168], ["O", 0.9145, 0.7579, 0.8098], ["O", 0.3273, 0.8932, 0.6686], ["O", 0.6394, 0.4543, 0.6231], ["O", 0.7884, 0.0622, 0.5409], ["Sc", 0.5541, 0.959, 0.9674], ["Sc", 0.4196, 0.1831, 0.6674], ["O", 0.322, 0.208, 0.8084], ["O", 0.741, 0.2071, 0.7735], ["O", 0.5134, 0.0418, 0.6627], ["O", 0.3504, 0.6035, 0.6211], ["O", 0.6894, 0.1927, 0.6833], ["Sc", 0.2829, 0.8024, 0.7651], ["Sc", 0.8564, 0.3738, 0.5153], ["Sc", 0.5664, 0.9253, 0.7886], ["O", 0.4646, 0.8314, 0.7556], ["Sc", 0.6398, 0.1817, 0.8225], ["Sc", 0.8385, 0.3421, 0.7609], ["Ca", 0.5935, 0.3781, 0.6805], ["O", 0.1133, 0.1236, 0.4555], ["O", 0.2635, 0.2081, 0.6876], ["O", 0.5912, 0.6358, 0.4494], ["O", 0.5131, 0.394, 0.4763], ["O", 0.7968, 0.626, 0.9588], ["Sc", 0.2373, 0.8536, 0.8513], ["Sc", 0.2319, 0.045, 0.487], ["O", 0.9817, 0.9726, 0.8134], ["Sc", 0.1788, 0.1794, 0.6398], ["Ca", 0.779, 0.5726, 0.72], ["Sc", 0.0312, 0.5622, 0.5428], ["Sc", 0.8375, 0.9165, 0.8341], ["O", 0.0268, 0.4362, 0.5018], ["O", 0.585, 0.5191, 0.7233], ["Sc", 0.0085, 0.8738, 0.9256], ["O", 0.8949, 0.8493, 0.8866], ["O", 0.5133, 0.6059, 0.7912], ["Sc", 0.4273, 0.9528, 0.618], ["O", 0.7572, 0.9131, 0.6711], ["Ca", 0.5903, 0.077, 0.54], ["O", 0.4284, 0.8291, 0.471], ["O", 0.0572, 0.5693, 0.8842], ["O", 0.1136, 0.7967, 0.8884], ["O", 0.9088, 0.4241, 0.9668], ["Sc", 0.2559, 0.3583, 0.9349], ["O", 0.6738, 0.7009, 0.6081], ["O", 0.1529, 0.6681, 0.466], ["Sc", 0.0709, 0.7841, 0.5007], ["O", 0.3131, 0.4611, 0.844], ["Sc", 0.7606, 0.8839, 0.7334], ["O", 0.5374, 0.6057, 0.8702], ["O", 0.3181, 0.7146, 0.8742], ["O", 0.2793, 0.0699, 0.9557], ["Sc", 0.3849, 0.057, 0.8285], ["Ca", 0.4932, 0.7654, 0.8997], ["O", 0.4853, 0.9512, 0.918], ["O", 0.8469, 0.2589, 0.4785], ["Sc", 0.8047, 0.9194, 0.5107], ["O", 0.3178, 0.2441, 0.9026], ["O", 0.7352, 0.0527, 0.847], ["Sc", 0.4066, 0.5952, 0.8393], ["O", 0.5747, 0.3367, 0.8159], ["O", 0.7689, 0.4985, 0.4941], ["O", 0.4904, 0.4498, 0.5601], ["O", 0.0931, 0.7165, 0.5549], ["Sc", 0.7557, 0.7783, 0.929], ["O", 0.7587, 0.4834, 0.7823], ["O", 0.4848, 0.2498, 0.7205], ["O", 0.1618, 0.8764, 0.738], ["O", 0.2372, 0.5276, 0.9469], ["Sc", 0.0324, 0.3678, 0.6061], ["O", 0.4218, 0.888, 0.9972], ["Sc", 0.3241, 0.1466, 0.5664], ["Ca", 0.9625, 0.1065, 0.7678], ["Ca", 0.6965, 0.6628, 0.8398], ["O", 0.1751, 0.7294, 0.6458], ["O", 0.5179, 0.1274, 0.9638], ["Ca", 0.1789, 0.3639, 0.8062], ["O", 0.1317, 0.5058, 0.5876], ["O", 0.6264, 0.9062, 0.5149], ["O", 0.4562, 0.311, 0.6338], ["O", 0.514, 0.1382, 0.8692], ["O", 0.4214, 0.0031, 0.5634], ["O", 0.1927, 0.0903, 0.538], ["Sc", 0.172, 0.1124, 0.9166], ["Sc", 0.8105, 0.1878, 0.5757], ["O", 0.5091, 0.762, 0.6763], ["O", 0.7102, 0.9632, 0.9433], ["O", 0.6736, 0.8156, 0.8806], ["O", 0.0071, 0.8884, 0.6228], ["Sc", 0.5731, 0.3251, 0.588], ["O", 0.278, 0.257, 0.4837], ["Sc", 0.3283, 0.2136, 0.7497], ["O", 0.2835, 0.8403, 0.5882], ["O", 0.3593, 0.3564, 0.9807], ["Ca", 0.9139, 0.7504, 0.6029], ["O", 0.591, 0.1444, 0.4678], ["O", 0.3273, 0.0966, 0.6225], ["O", 0.844, 0.6368, 0.8848], ["Sc", 0.3626, 0.8735, 0.5341], ["O", 0.8449, 0.1292, 0.6299], ["O", 0.3968, 0.0574, 0.4897], ["Sc", 0.6409, 0.819, 0.5689], ["Ca", 0.3248, 0.4191, 0.598], ["O", 0.7493, 0.7713, 0.4789], ["Sc", 0.164, 0.8927, 0.6302], ["Ca", 0.9369, 0.9982, 0.6694], ["Sc", 0.613, 0.4657, 0.5168], ["O", 0.0428, 0.6856, 0.9507], ["O", 0.341, 0.6794, 0.7242], ["Sc", 0.7995, 0.6499, 0.5172], ["O", 0.2801, 0.0237, 0.8767], ["O", 0.9539, 0.2878, 0.5607], ["O", 0.8829, 0.5721, 0.569], ["O", 0.2034, 0.271, 0.5896], ["O", 0.688, 0.7363, 0.7223], ["Sc", 0.6794, 0.0612, 0.6415], ["O", 0.0004, 0.3144, 0.7729], ["O", 0.4599, 0.2288, 0.5453], ["Sc", 0.8532, 0.2637, 0.6702], ["O", 0.7076, 0.3423, 0.5477], ["O", 0.8799, 0.3919, 0.6288], ["O", 0.9633, 0.912, 0.4842], ["Sc", 0.9293, 0.5639, 0.9275], ["O", 0.801, 0.3876, 0.7082], ["Ca", 0.5207, 0.607, 0.5907], ["Sc", 0.0973, 0.2714, 0.7204], ["Sc", 0.5955, 0.4632, 0.7788], ["Sc", 0.5692, 0.7504, 0.493], ["Sc", 0.7852, 0.5271, 0.618], ["Sc", 0.9777, 0.7103, 0.8584], ["Sc", 0.6173, 0.9803, 0.8797], ["Ca", 0.4215, 0.3123, 0.8512], ["O", 0.892, 0.8501, 0.9714], ["Sc", 0.3354, 0.7177, 0.669], ["O", 0.9386, 0.1859, 0.7103], ["O", 0.7213, 0.8684, 0.7931], ["O", 0.6012, 0.9318, 0.607], ["O", 0.1194, 0.2692, 0.9443], ["Sc", 0.6821, 0.7635, 0.6613], ["O", 0.2279, 0.3456, 0.7478], ["Sc", 0.6184, 0.1509, 0.7345]]}, "structure_after_r2scan": {"lattice_angstrom": [[12.012, 0.0, 0.0], [0.0, 12.012, 0.0], [0.0, 0.0, 34.651]], "sites_fractional": [["In", 0.9972, 0.9942, 0.4313], ["In", 0.2225, 0.239, 0.4227], ["In", 0.0182, 0.5388, 0.4504], ["In", 0.2687, 0.7641, 0.4381], ["In", 0.513, 0.9798, 0.4538], ["In", 0.7189, 0.2239, 0.4401], ["In", 0.5096, 0.4883, 0.4246], ["In", 0.7209, 0.7192, 0.421], ["P", 0.1039, 0.3872, 0.3933], ["As", 0.3814, 0.1157, 0.3926], ["P", 0.1344, 0.8751, 0.3908], ["As", 0.3636, 0.6159, 0.3905], ["P", 0.635, 0.3598, 0.3876], ["As", 0.8591, 0.1158, 0.3919], ["P", 0.6106, 0.8793, 0.3919], ["As", 0.8854, 0.6128, 0.3919], ["In", 0.995, 0.2466, 0.3496], ["In", 0.249, 0.0043, 0.3469], ["In", 0.0072, 0.7502, 0.3486], ["In", 0.2355, 0.493, 0.3473], ["In", 0.4987, 0.2436, 0.347], ["In", 0.738, 0.9933, 0.3469], ["In", 0.4955, 0.745, 0.3485], ["In", 0.7485, 0.4962, 0.3469], ["P", 0.125, 0.125, 0.3033], ["As", 0.375, 0.375, 0.3033], ["P", 0.125, 0.625, 0.3033], ["As", 0.375, 0.875, 0.3033], ["P", 0.625, 0.125, 0.3033], ["As", 0.875, 0.375, 0.3033], ["P", 0.625, 0.625, 0.3033], ["As", 0.875, 0.875, 0.3033], ["In", 0.004, 0.0, 0.26], ["In", 0.246, 0.25, 0.26], ["In", 0.004, 0.5, 0.26], ["In", 0.246, 0.75, 0.26], ["In", 0.504, 0.0, 0.26], ["In", 0.746, 0.25, 0.26], ["In", 0.504, 0.5, 0.26], ["In", 0.746, 0.75, 0.26], ["P", 0.125, 0.375, 0.2166], ["As", 0.375, 0.125, 0.2166], ["P", 0.125, 0.875, 0.2166], ["As", 0.375, 0.625, 0.2166], ["P", 0.625, 0.375, 0.2166], ["As", 0.875, 0.125, 0.2166], ["P", 0.625, 0.875, 0.2166], ["As", 0.875, 0.625, 0.2166], ["In", 0.004, 0.25, 0.1733], ["In", 0.246, 0.0, 0.1733], ["In", 0.004, 0.75, 0.1733], ["In", 0.246, 0.5, 0.1733], ["In", 0.504, 0.25, 0.1733], ["In", 0.746, 0.0, 0.1733], ["In", 0.504, 0.75, 0.1733], ["In", 0.746, 0.5, 0.1733], ["P", 0.125, 0.125, 0.13], ["As", 0.375, 0.375, 0.13], ["P", 0.125, 0.625, 0.13], ["As", 0.375, 0.875, 0.13], ["P", 0.625, 0.125, 0.13], ["As", 0.875, 0.375, 0.13], ["P", 0.625, 0.625, 0.13], ["As", 0.875, 0.875, 0.13], ["In", 0.0045, 0.0035, 0.0838], ["In", 0.2379, 0.2562, 0.0875], ["In", 0.0077, 0.4981, 0.0881], ["In", 0.2414, 0.7529, 0.0868], ["In", 0.5076, 0.0005, 0.0876], ["In", 0.7473, 0.2485, 0.0824], ["In", 0.5144, 0.4901, 0.0863], ["In", 0.7455, 0.7523, 0.0885], ["P", 0.1246, 0.3836, 0.0409], ["As", 0.3687, 0.1268, 0.0497], ["P", 0.1198, 0.8682, 0.0395], ["As", 0.3807, 0.6219, 0.0468], ["P", 0.626, 0.374, 0.0343], ["As", 0.8921, 0.1421, 0.0329], ["P", 0.6483, 0.8935, 0.045], ["As", 0.8691, 0.6165, 0.0481], ["In", 0.999, 0.2975, 0.987], ["In", 0.2696, 0.9831, 0.005], ["In", 0.9809, 0.7391, 0.0019], ["In", 0.2711, 0.493, 0.002], ["In", 0.4725, 0.2511, 0.0003], ["In", 0.7953, 0.9874, 0.9922], ["In", 0.5125, 0.7564, 0.0133], ["In", 0.7674, 0.5003, 0.995], ["Sc", 0.1977, 0.6491, 0.597], ["O", 0.5818, 0.77, 0.9592], ["Sc", 0.0126, 0.8424, 0.7756], ["O", 0.0277, 0.0216, 0.9241], ["Sc", 0.1984, 0.0047, 0.7114], ["O", 0.6071, 0.9684, 0.7291], ["O", 0.4665, 0.759, 0.5469], ["O", 0.2921, 0.9185, 0.8026], ["Sc", 0.4326, 0.2364, 0.4874], ["O", 0.2065, 0.8706, 0.4931], ["O", 0.1272, 0.1185, 0.7446], ["O", 0.9048, 0.9185, 0.7344], ["O", 0.5205, 0.0867, 0.7873], ["O", 0.7902, 0.8048, 0.5497], ["O", 0.6199, 0.6256, 0.5299], ["O", 0.7938, 0.6214, 0.6572], ["O", 0.4886, 0.9112, 0.8391], ["O", 0.6391, 0.1653, 0.5954], ["O", 0.1469, 0.7569, 0.8052], ["O", 0.0442, 0.2731, 0.6562], ["Sc", 0.3949, 0.0963, 0.9141], ["Sc", 0.5013, 0.6613, 0.735], ["Sc", 0.453, 0.9144, 0.7029], ["O", 0.9477, 0.6484, 0.4966], ["Sc", 0.1649, 0.6446, 0.9077], ["O", 0.357, 0.0359, 0.7255], ["O", 0.1092, 0.015, 0.6616], ["Ca", 0.0781, 0.2427, 0.5074], ["O", 0.901, 0.75, 0.8058], ["O", 0.3134, 0.8755, 0.6672], ["O", 0.6244, 0.4454, 0.6209], ["O", 0.7717, 0.0554, 0.538], ["Sc", 0.5402, 0.9598, 0.9665], ["Sc", 0.4054, 0.1688, 0.6654], ["O", 0.3088, 0.2004, 0.8054], ["O", 0.7245, 0.1935, 0.7705], ["O", 0.4971, 0.0253, 0.6597], ["O", 0.3388, 0.5875, 0.6194], ["O", 0.6737, 0.1749, 0.6803], ["Sc", 0.2671, 0.7905, 0.7641], ["Sc", 0.8457, 0.3662, 0.5145], ["Sc", 0.5511, 0.9159, 0.7863], ["O", 0.449, 0.8203, 0.7542], ["Sc", 0.6259, 0.1705, 0.8202], ["Sc", 0.8292, 0.3207, 0.7536], ["Ca", 0.5807, 0.3662, 0.6794], ["O", 0.1111, 0.1171, 0.4507], ["O", 0.2487, 0.1938, 0.686], ["O", 0.5834, 0.6316, 0.4457], ["O", 0.5068, 0.3888, 0.4741], ["O", 0.784, 0.6256, 0.9539], ["Sc", 0.2223, 0.8485, 0.8497], ["Sc", 0.226, 0.0377, 0.484], ["O", 0.9653, 0.9632, 0.8116], ["Sc", 0.1619, 0.1618, 0.6397], ["Ca", 0.7643, 0.5559, 0.7191], ["Sc", 0.0186, 0.5553, 0.5424], ["Sc", 0.8222, 0.9055, 0.8323], ["O", 0.0147, 0.433, 0.5001], ["O", 0.5677, 0.5054, 0.7232], ["Sc", 0.9908, 0.8677, 0.9215], ["O", 0.8744, 0.8312, 0.8842], ["O", 0.5123, 0.5962, 0.7935], ["Sc", 0.405, 0.9424, 0.615], ["O", 0.74, 0.8916, 0.6668], ["Ca", 0.5711, 0.0673, 0.5417], ["O", 0.4138, 0.8181, 0.4687], ["O", 0.0492, 0.5627, 0.8825], ["O", 0.0962, 0.7919, 0.8845], ["O", 0.8974, 0.4217, 0.9633], ["Sc", 0.2424, 0.355, 0.9318], ["O", 0.6551, 0.7065, 0.6065], ["O", 0.1369, 0.6678, 0.4599], ["Sc", 0.0613, 0.7754, 0.4981], ["O", 0.3019, 0.4539, 0.8405], ["Sc", 0.7456, 0.8696, 0.7327], ["O", 0.5162, 0.5947, 0.8738], ["O", 0.3031, 0.7099, 0.873], ["O", 0.2622, 0.0618, 0.9532], ["Sc", 0.3691, 0.049, 0.8258], ["Ca", 0.4737, 0.7539, 0.9037], ["O", 0.4702, 0.9447, 0.9171], ["O", 0.8486, 0.2543, 0.476], ["Sc", 0.7917, 0.915, 0.5073], ["O", 0.3006, 0.2375, 0.8997], ["O", 0.7177, 0.0403, 0.8452], ["Sc", 0.3935, 0.5884, 0.8394], ["O", 0.5627, 0.3254, 0.8158], ["O", 0.7594, 0.4921, 0.4926], ["O", 0.4792, 0.4408, 0.5579], ["O", 0.1071, 0.6957, 0.5483], ["Sc", 0.7359, 0.7825, 0.9315], ["O", 0.75, 0.459, 0.7766], ["O", 0.4708, 0.2377, 0.7175], ["O", 0.1472, 0.8624, 0.7354], ["O", 0.2259, 0.5249, 0.9447], ["Sc", 0.026, 0.3455, 0.6029], ["O", 0.4098, 0.8881, 0.9962], ["Sc", 0.3036, 0.139, 0.5646], ["Ca", 0.9482, 0.0959, 0.7672], ["Ca", 0.6732, 0.648, 0.8434], ["O", 0.1639, 0.706, 0.6479], ["O", 0.5025, 0.1266, 0.9607], ["Ca", 0.1662, 0.3575, 0.8029], ["O", 0.1143, 0.4912, 0.5875], ["O", 0.6056, 0.9081, 0.5053], ["O", 0.4432, 0.2968, 0.6314], ["O", 0.4966, 0.127, 0.8661], ["O", 0.3889, 0.9891, 0.5587], ["O", 0.1765, 0.0942, 0.5325], ["Sc", 0.1564, 0.1085, 0.9137], ["Sc", 0.8001, 0.1773, 0.5743], ["O", 0.4938, 0.7436, 0.6762], ["O", 0.6976, 0.9606, 0.9437], ["O", 0.6521, 0.8044, 0.8823], ["O", 0.9923, 0.8588, 0.6232], ["Sc", 0.5602, 0.3156, 0.5863], ["O", 0.2689, 0.2631, 0.4799], ["Sc", 0.3173, 0.2049, 0.7468], ["O", 0.2675, 0.8238, 0.59], ["O", 0.3512, 0.3543, 0.9763], ["Ca", 0.8669, 0.7436, 0.6058], ["O", 0.5851, 0.1446, 0.4673], ["O", 0.3101, 0.0836, 0.6207], ["O", 0.8352, 0.6091, 0.8766], ["Sc", 0.3338, 0.8501, 0.5357], ["O", 0.8322, 0.1089, 0.6278], ["O", 0.3881, 0.0628, 0.4845], ["Sc", 0.6224, 0.8144, 0.5657], ["Ca", 0.315, 0.4044, 0.597], ["O", 0.7374, 0.7643, 0.4776], ["Sc", 0.1489, 0.8678, 0.6328], ["Ca", 0.9206, 0.9762, 0.667], ["Sc", 0.6035, 0.4582, 0.5157], ["O", 0.0284, 0.6859, 0.9472], ["O", 0.3282, 0.6628, 0.7254], ["Sc", 0.7869, 0.6441, 0.5164], ["O", 0.2649, 0.0177, 0.8741], ["O", 0.9447, 0.2738, 0.5564], ["O", 0.8671, 0.5695, 0.5686], ["O", 0.1867, 0.2595, 0.5911], ["O", 0.6743, 0.7204, 0.7226], ["Sc", 0.6635, 0.0481, 0.6386], ["O", 0.9918, 0.3107, 0.7703], ["O", 0.4426, 0.2196, 0.5452], ["Sc", 0.8378, 0.248, 0.667], ["O", 0.697, 0.3353, 0.5458], ["O", 0.8646, 0.3641, 0.6224], ["O", 0.9505, 0.905, 0.481], ["Sc", 0.9163, 0.5569, 0.9229], ["O", 0.7781, 0.3756, 0.7013], ["Ca", 0.5099, 0.5966, 0.5895], ["Sc", 0.0814, 0.2627, 0.7193], ["Sc", 0.5879, 0.4494, 0.7784], ["Sc", 0.5542, 0.7403, 0.4901], ["Sc", 0.7768, 0.5019, 0.6167], ["Sc", 0.9632, 0.697, 0.8543], ["Sc", 0.5964, 0.969, 0.877], ["Ca", 0.4068, 0.3035, 0.849], ["O", 0.8803, 0.8502, 0.9702], ["Sc", 0.3239, 0.6984, 0.6696], ["O", 0.9131, 0.191, 0.7133], ["O", 0.7067, 0.8613, 0.791], ["O", 0.5782, 0.9397, 0.5979], ["O", 0.1064, 0.2653, 0.9417], ["Sc", 0.6629, 0.7426, 0.6626], ["O", 0.2159, 0.3351, 0.7445], ["Sc", 0.6032, 0.1366, 0.7325]]}, "definitions": "The barrier for holes is the channel's valence edge less the insulator's, and that for electrons is the insulator's conduction edge less the channel's. By our own rule, the glass's valence edge passes over one filled level for every 20 anions, which in oxides usually puts it 0.2 to 0.7 eV under the highest, and with nitrogen can put it further. Its conduction edge passes over up to as many empty levels that are spread over fewer than ten atoms.", "run_times": ["r²SCAN and HSE06 on the channel's crystal in our DFT code (8 atoms): 118 s on 16 vCPUs (AMD EPYC).", "melt, quench and vibrations of the glass with PET-MAD, 6 runs (108 atoms): 1,023 to 1,347 s each on 4 vCPUs (Intel Xeon).", "r²SCAN relaxation of the glass in our DFT code, 6 runs (108 atoms): 122 to 393 s each on 16 vCPUs (Intel Xeon).", "levels of the glass in our DFT code, once with HSE06 and twice with dielectric-dependent PBE0, 6 runs (108 atoms): 282 to 488 s each on 16 vCPUs (AMD EPYC, Intel Xeon).", "melt and quench of the insulator on the channel with PET-MAD, 10 runs (256 atoms): 795 to 1,354 s each on 16 vCPUs (Intel Xeon).", "r²SCAN relaxation of the stack in our DFT code, 10 runs (256 atoms): 349 to 762 s each on 16 vCPUs (Intel Xeon)."]}